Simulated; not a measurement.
{"formula": "Cs3TlCd2Br8", "space_group": "P-3m1", "property": "relaxed structure and formation energy", "method": {"name": "r²SCAN+rVV10", "program": "our DFT code"}, "notes": ["A learned potential took the relaxation's first steps, and DFT finished it. No distortion of lower symmetry was looked for, except any that an order of spins or orbitals brings, so the crystal may be unstable against one.", "The values with spin–orbit coupling rest on a further run, with no atom moved. All the others leave it out. In our tests on six compounds, our DFT code and VASP differed by 0.01 eV per atom on average in the coupling's effect on the formation energy.", "The hull is built from a list of measured and predicted phases of these elements, in the same method. Most of those were relaxed by a learned potential and then loosely by DFT, which in a few left the potential's cell as it was.", "Without spin–orbit coupling, which lowers free atoms of Tl, Pb, Bi and Po, the cohesive energy is too high.", "A label such as Cs1 counts that element's sites, in the structure's order.", "The formation energy is relative to bcc Cs, hcp Tl, hcp Cd and solid Br₂.", "Our list of phases has no other structure of this formula, so none was compared.", "Without spin–orbit coupling, the gap in r²SCAN+rVV10 of a halide of Tl or Pb is typically about 10% too narrow.", "With spin–orbit coupling a gap in r²SCAN+rVV10 is usually too narrow, so it needn't be nearer the real one than the gap without."], "values": {"formation_energy_eV_per_atom": -1.425, "energy_above_hull_meV_per_atom": 76, "cohesive_energy_eV_per_atom": 2.8, "band_gap_eV": 3.21, "gap_is_direct": false, "least_direct_gap_eV": 3.64, "density_g_per_cm3": 4.31, "volume_Å3_per_atom": 40.37, "magnetic_order": "none", "formation_energy_with_spin_orbit_eV_per_atom": -1.41, "band_gap_with_spin_orbit_eV": 3.06, "least_direct_gap_with_spin_orbit_eV": 3.49, "dimensions_of_bonding": 3, "is_polar": false, "nearest_neighbours_Å": {"Cd–Br": 2.52, "Tl–Br": 3.11, "Cs–Br": 3.43}, "neighbours": {"Cs1": "6 Br at 3.82 Å", "Cs2": "10 Br (1 at 3.43, 3 at 3.89 and 6 at 4.12 Å)", "Tl": "6 Br at 3.11 Å [TlBr₆ octahedron, angles 79 to 101°]", "Cd": "4 Br (1 at 2.52 and 3 at 2.61 Å) [CdBr₄ tetrahedron, angles 99 to 118°]", "Br1": "1 Cd at 2.52 Å and 1 Cs at 3.43 Å", "Br2": "1 Cd at 2.61 Å, 1 Tl at 3.11 Å (Cd–Br–Tl 166°) and 4 Cs (1 at 3.82, 1 at 3.89 and 2 at 4.12 Å)"}, "lowest_mixture_of_other_formulas": [{"formula": "CsCdBr3", "space_group": "P6_3/mmc", "share_of_atoms": 0.714, "formation_energy_eV_per_atom": -1.498, "structure_is_from": "the Materials Project"}, {"formula": "CsBr", "space_group": "Pm-3m", "share_of_atoms": 0.143, "formation_energy_eV_per_atom": -2.06, "structure_is_from": "the Materials Project"}, {"formula": "TlBr", "space_group": "Pm-3m", "share_of_atoms": 0.143, "formation_energy_eV_per_atom": -0.954, "structure_is_from": "the Materials Project"}], "energy_above_that_mixture_meV_per_atom": 76}, "structure": {"cell": {"a": 7.947, "c": 10.333}, "sites": [["Cs", "1a", 0, 0, 0], ["Cs", "2d", "1/3", "2/3", 0.4003], ["Tl", "1b", 0, 0, 0.5], ["Cd", "2d", "1/3", "2/3", 0.824], ["Br", "2d", "1/3", "2/3", 0.068], ["Br", "6i", 0.1664, 0.8336, 0.7036]], "relaxed_in": "r²SCAN+rVV10", "before_relaxation": {"source": "a calculated one from the Alexandria database", "space_group": "P-3m1", "cell": {"a": 8.367, "c": 10.408}, "sites": [["Cs", "1a", 0, 0, 0], ["Cs", "2d", "1/3", "2/3", 0.3907], ["Tl", "1b", 0, 0, 0.5], ["Cd", "2d", "1/3", "2/3", 0.8108], ["Br", "2d", "1/3", "2/3", 0.0562], ["Br", "6i", 0.1693, 0.8307, 0.697]]}}, "notes_on_the_results": {"notes": ["Through its 6 Br, Tl shares corners with 6 Cd. Through its 4 Br, Cd shares corners with 3 Tl. That count leaves out Cs.", "No moments survive from a start with parallel spins.", "The band gap is indirect, from K to A. The least direct gap lies at M."], "on_the_method": {"known_error": "On compounds with a large volume per atom in our tests, it missed measured formation enthalpies by 0.06 eV per atom and volumes by 1.7% on average. Its competing phases and elements may have used any of our builds. Put on one zero, their energies agreed within 0.13 meV per atom in nine of ten, but about one magnetic run in fifty ended in another state."}}, "run_times": {"relaxation_and_ground_state": ["The learned potential PET-MAD, first guess at the structure, which DFT may not use (14 atoms): 29 s on 4 vCPUs (AMD EPYC).", "Our DFT code, r²SCAN+rVV10 single point, 2 runs (14 atoms, 18 k-points): 12 s and 22 s (spin-polarised) on 4 vCPUs (Intel Xeon).", "Our DFT code, r²SCAN+rVV10 relaxation, 2 runs (14 atoms): 12 s (100 k-points, 2 steps) and 15 s (18 k-points, 7 steps) on 16 vCPUs (Intel Xeon).", "Our DFT code, r²SCAN+rVV10 single point with band energies, 2 runs (14 atoms, 18 k-points): 8 s (bands at 26 k-points) and 11 s (bands at 30 k-points) on 16 vCPUs.", "Our DFT code, r²SCAN+rVV10+SOC single point with band energies, 2 runs (14 atoms, 18 k-points): 13 s (bands at 10 k-points) and 16 s (with a search for the band edges over many further k-points) on 16 vCPUs.", "Together these used 24 vCPU-minutes."]}}